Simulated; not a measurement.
{"formula": "Si3N4", "space_group": "P31c", "property": "point defect", "of": {"defect": "Al on Si's site", "site": ["Si", "6c", 0.0863, 0.8329, 0.2921]}, "method": {"name": "HSE06 supercell at one k-point, with the atoms relaxed from where r²SCAN left them after a search in PBEsol, and corrected for its size, with r²SCAN's changes of energy in a larger supercell of 168 atoms", "program": "VASP 6.6.1, with our DFT code for the band gap and the permittivities, and pydefect 0.10.1 for the correction", "known_error": "Only two deep acceptors' levels were checked, which were 0.06 and 0.13 eV deeper than measured; it binds localised holes less deeply than our study in r²SCAN, by up to 2 eV in the widest gaps; those tests had no larger supercell and no relaxation in the hybrid."}, "notes": ["Only the nearest neighbours are listed, so longer bonds may be left out. An element's sites are numbered in the order in which the structure lists them.", "The remaining notes are on the crystal's structure and ground state.", "The gap in r²SCAN is typically 20 to 30% too narrow, by our tests."], "caution": "Some of these results are doubtful; see the notes after them.", "structure": {"cell": {"a": 7.752, "c": 5.62}, "sites": [["Si", "6c", 0.082, 0.5125, 0], ["Si", "6c", 0.0863, 0.8329, 0.2921], ["N", "2a", 0, 0, 0.2927], ["N", "2b", "1/3", "2/3", 0.9444], ["N", "6c", 0.0034, 0.6852, 0.0386], ["N", "6c", 0.0455, 0.3902, 0.2727]], "relaxed_in": "r²SCAN", "starting_structure": "a calculated one from the Materials Project"}, "values": {"host_band_gap_eV": 6.13, "stable_charges": [0, -1], "further_charges_may_be_stable": true, "transition_levels": [{"charges": "0/-1", "above_valence_band_eV": 0.74, "below_conduction_band_eV": 5.39}], "capture_of_a_carrier": {"charge_before": 0, "captures": "electron", "zero_phonon_line_eV": 5.39, "relaxation_energy_eV": 0.84, "mean_phonon_energy_meV": 89, "huang_rhys_factor": 9.5, "classical_barrier_to_nonradiative_capture_eV": 6.14, "emission_peak_if_radiative_eV": 4.55, "emission_width_at_300_K_eV": 0.66}}, "ground_state": {"method": "r²SCAN", "program": "our DFT code", "energy_above_hull_meV_per_atom": 0, "magnetic_order": "none"}, "notes_on_the_results": {"notes": ["Charges from +1 to −1 were calculated, in a supercell of 84 atoms whose images lie 9.6 Å apart. There, at one mean-value k-point, away from Γ, VASP relaxed 30 defect structures with PBEsol, and then, with r²SCAN, the best at each charge that the defect held. A relaxation stops, often at its first step in the second functional, once it is predicted to gain under 4 meV more in the first or 8 meV in the second, and that gain is counted. One that runs out of steps may have up to 50 meV left. The size correction (after Kumagai and Oba) uses a static permittivity of 7.6 to 7.8 by axis. Each of two sites of Si had its own search through the charges. The numbers here are for the site Si2, on which the defect costs least in r²SCAN, to within 0.05 eV, at a charge of 0.", "VASP then relaxed the perfect cell and four of the defect's structures in HSE06, on the same lattice. The perfect cell's atoms moved by up to 0.01 Å, which gained 0.00 eV, and the defect's structures were given the same moves beforehand. The valence-band top is the perfect cell's highest level, moved by r²SCAN's step from its k-point to the true top, and the gap of 6.1 eV is HSE06's by our DFT code.", "With r²SCAN, VASP also relaxed the states that are stable or nearly so in a larger supercell, of 168 atoms whose images lie 13.4 Å apart, and corrected them likewise. That changed their energies by 0.00 eV at 0 and −0.01 eV at −1. HSE06 wasn't run in that cell, and its energies at those charges are given the same changes.", "As the Fermi level rises through the gap, the defect's charge goes from 0 to −1. (0/−1) lies 0.74 eV above the valence-band top and 5.39 eV below the conduction-band bottom. No positive state was found to be stable in the gap (but no starting structure put a second hole into the first one's distortion).", "Counting from the valence-band top, the study from r²SCAN's energies, in the same gap, has (0/−1) at 1.12 eV. That study's energy at a charge of 0 isn't plain r²SCAN's, whose self-interaction tends to spread a carrier. The trapped hole's energy is taken from its orbital, as calculated in the same structure without that carrier.", "At a charge of −1, it has 4 N at 1.82 Å, where Si had 4 N at 1.73 Å. At a charge of 0, with one unpaired electron and 54% of the atoms' spin on one N, it has 4 N at 1.79 to 1.89 Å, where Si had 4 N at 1.73 Å.", "The defect's own relaxation in HSE06 gained 0.02 eV at +1, 0.06 eV at 0 and 0.00 eV at −1. With self-interaction taken out, the study in r²SCAN traps a hole 1.12 eV from the valence-band top, at a charge of 0. Methods can differ by half an eV or more on such a carrier, even on one structure.", "At a charge of 0 the defect can capture an electron from the conduction-band bottom, which frees 5.39 eV. The atoms then move, by 1.2 amu^½ Å in mass-weighted distance, and give 0.84 eV to phonons, so the emission peaks at 4.55 eV. Of that relaxation, 0.23 eV is the correction for the cell's size, mostly for the ions' polarisation beyond it. The motion and its forces are only those within the cell. By the forces that set off that motion, the phonons' mean energy is 89 meV, and so the Huang–Rhys factor is 9.5. That makes the band 0.64 eV wide at half its height in the cold, and 0.66 eV at 300 K. The two states' parabolas cross 6.1 eV up, which is the classical barrier to capture without light. Any error in HSE06's gap passes into these energies. Stiff modes rule the phonons' mean energy, so the Huang–Rhys factor is a lower bound. In our one test, HSE06 put the emission of C in GaN 0.6 eV too low.", "The levels on the other site are only for information, and are from r²SCAN's energies in the first supercell, counted from HSE06's valence-band top. On Si1 it costs 0.03 eV more in mid-gap, and has (0/−1) at 0.97 eV.", "HSE06 often makes so wide a gap too narrow, by a few tenths of an eV or, in the widest, by over 2 eV, so levels may lie further from one edge or both than is given, and one just inside the true gap may be missed.", "Another form of this crystal is 3 meV per atom lower, so this one may be unstable to a distortion that this supercell can't hold."]}, "run_times": {"this_property": ["Our DFT code, r²SCAN single point (28 atoms, 36 k-points): 8 s on 4 vCPUs (AMD EPYC).", "Our DFT code, HSE06 single point with band energies (28 atoms, 24 k-points, bands at 1 k-point): 51 s on 16 vCPUs (AMD EPYC).", "Our DFT code, r²SCAN single point with band energies (28 atoms, 80 k-points, bands at 4 k-points): 10 s on 4 vCPUs (AMD EPYC).", "Our DFT code, r²SCAN DFPT Γ-point phonons, permittivity and Born charges with their ground state (28 atoms, 36 k-points, 36-point k-mesh for the density and further k-points of its own for the field's response): 52 s on 16 vCPUs (AMD EPYC).", "pydefect, finite-size charge corrections, 42 runs: 2 to 4 s each on 4 vCPUs, summing to 90 s.", "Its runs, timed or not, include those on the perfect crystal, and the semilocal search for the defect's structures."]}}